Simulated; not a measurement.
{"step": "Co(iPr-amd)2* → Co(CH3CH(CH3)NC(CH2)NCH(CH3)CH3)(iPr-amd)* + H*", "covered_by": "Si*, 24 in the cell, or 16.1 a nm²", "abbreviations": {"iPr-amd": "N,N'-diisopropylacetamidinate, C8H17N2"}, "face": "CoSi₂(111)", "about": "Part of a network of reactions for the thermal atomic layer deposition of CoSi2 on itself. The slab was cut from the crystal at rev-vdW-DF2's lattice (a = 5.349 Å), and is 10.7 Å thick, with its lowest 50% of atoms held and Si outermost. In rev-vdW-DF2 it had the lowest surface energy of 18 endings of 9 low-index faces that aren't polar, each in its smallest cell, at chemical potentials midway between those of the film's equilibria with its two neighbouring solids. In rev-vdW-DF2's tests of this slab with Cl, CO and an adatom, a finer k-mesh than the energies' moved an energy of adsorption by up to 0.02 eV (1.6%), a wider cell (where the site was the same) by 0.01 eV (1.2%), and more held layers by 0.09 eV (7.5%), where the percentages are of those energies' mean size.", "method": "Plane-wave PAW DFT in our DFT code. rev-vdW-DF2 made the structures and vibrations, from starts that learned potentials proposed, and r²SCAN+rVV10, optB88-vdW and RPBE are single points on those structures. optB88-vdW is close kin to rev-vdW-DF2, so their agreement shows little. RPBE has no dispersion, so it binds large fragments too weakly, to the slab and to each other. A star marks what is adsorbed. Energies are electronic, with no zero-point energy unless they say so. PET-MAD ran with D3 dispersion. The slab is Co48Si96, with its lowest 72 atoms held, in a cell of 1.49 nm² by 32.5 Å, with a dipole correction. Its k-mesh is 2×2 shifted for structures and 3×3 shifted for energies, which are extrapolated from a Gaussian smearing of 0.2 eV. Each energy had a search for lower electronic states. rev-vdW-DF2's also tested for a magnet, and the other methods have spin only where it found one. In a bond or a structure the slab's atoms are marked (s) and the layer's (l), and z is from the slab's highest atom under the layer alone. Atoms count as bonded within 1.22 times the sum of their covalent radii plus 0.1 Å, and hollows of different stacking aren't told apart. Wavenumbers are with the slab held still, so by the reduced mass the stretch of a bond to one of its atoms is too low, by up to about half where that atom is much the lighter. The layer is held still too, so the stretch of a heavy atom's bond to one of its light atoms can be several times too low. The layer serves as the surface. Its atoms stay near their places in the lowest arrangement found in which all touch the slab, and none of the slab's moves by over about 1.8 Å. Each energy is taken against that layer alone. Whatever the equation names is added to the whole layer. Whether such a layer would form, or last at a process's temperature, isn't tested here. Each reactant and product is at its lowest found, in a cell of its own with the whole layer. But Co(iPr-amd)2* was sought by landing the free molecule, so a lower form may lie behind a barrier. A path may pass through such a form, and the values still count from the given one.", "the_layer_alone_in_rev-vdW-DF2": {"copies_by_their_bonds": {"Si to 1 Si": 12, "Si to 1 Co and 3 Si": 12}, "contacts_of_bonding_length_between_copies": {"Si–Si": 36}}, "search": "The learned potential PET-MAD began 18 scans and 40 guesses with the bonds half made, and refined the lowest. DFT tried 3 of its lowest paths, and a lower one may exist. Moves between sites are taken to be faster than the step.", "known_errors": ["Against 15 barriers of small molecules on Ru, Rh, Ir and NiAl, derived from measurements (three are those of functionals that match molecular beams, one of them RPBE), the mean absolute error was 0.41 eV (46% of the mean size) in rev-vdW-DF2, 0.50 (55%) in r²SCAN+rVV10, 0.35 (39%) in optB88-vdW and 0.16 (18%) in RPBE. On average rev-vdW-DF2 put the 7 from the gas 0.56 eV (77%) too low, the 5 splittings on the surface 0.29 eV (31%) too low and the 3 recombinations 0.28 eV (22%) too high. In rev-vdW-DF2, 29 differences between them of over 0.2 eV (0.87 on average) were 58% off, and 86% had the right sign. So rev-vdW-DF2 missed our pass mark (0.2 eV and 25%, with differences under 50% off and 85% right in sign). RPBE met it. Trends between faces are barely tested. No measured case had a halogen, a precursor or a large ligand, or was on Mo or a silicide.", "In all 26 whole reactions that were checked against tabulated enthalpies (of metal halides, carbonyls and RuO₄), all four methods put the way from the gaseous precursor to the film too far uphill, by a mean 1.6 to 1.9 eV a molecule (47% to 57% of the mean size). Their spread doesn't show this error, and how it's shared among the steps is unknown.", "That check is of clean faces. Among spectators only two values were checked, water's binding among O on Ru and CO's barrier to burning among O on Rh (with 0.44 of a layer, against the measured 0.5), and the mean absolute error was 0.18 eV (20% of the mean size) in rev-vdW-DF2, 0.33 (37%) in r²SCAN+rVV10, 0.18 (21%) in optB88-vdW and 0.27 (30%) in RPBE. These are too few for a pass.", "A lower arrangement may exist. A fragment that is no step's reactant has seldom had such a start.", "Of 161 random states and tops on covered faces, a search twice as long from another seed found one lower by over 0.1 eV for 29 (18%), by 1.12 eV at most, and only a higher one for 25. It found one for 1 of the 2 that had none.", "In 14 random cases with no spin in the narrower cells, VASP's r²SCAN+rVV10 gave the saddles' heights over their two ends within 0.008 eV of this program's on average (1.0% of their mean size), and 0.04 eV at worst."], "outcome": "The top is a saddle that was converged on DFT's forces, with a negative curvature along its mode. DFT relaxations from its two sides gave the structures before and after it. Those could stop at 0.05 eV/Å, so either may be a shelf and no true minimum.", "top_above_the_reactants_eV": {"covered": {"rev-vdW-DF2": 1.19, "r²SCAN+rVV10": 1.2, "optB88-vdW": 1.17, "RPBE": 0.51, "range": "0.69 eV, 68% of their mean size (0.03 eV without RPBE)"}}, "top_above_the_free_molecule_eV": {"covered": {"rev-vdW-DF2": -0.41, "r²SCAN+rVV10": -0.08, "optB88-vdW": -0.73, "RPBE": 1.8, "range": "2.53 eV, 335% of their mean size (0.65 eV without RPBE)", "signs": "differ, but only by RPBE's"}}, "rates": {"about": "By transition-state theory, at kT/h over the highest in free energy of the top and the two sides, with no tunnelling, diffusion or count of equivalent paths. Where two fragments meet, a constant is per site, and is to be multiplied by both coverages. The adsorbate's atoms vibrate harmonically on a rigid slab, with imaginary modes and those under 50 cm⁻¹ raised to that, which understates the entropy of what is loosely bound. They leave out the layer's own vibrations and the entropy of its arrangements. The products apart have no energy here, so no rise to them is counted.", "°C": [200, 300, 400], "forward": {"rev-vdW-DF2_zero_point_change_to_the_top_eV": -0.19, "rev-vdW-DF2_prefactor_over_the_top_at_300_°C_per_s": "1.8e+13", "log10_rate_constant_per_s": {"rev-vdW-DF2": [2.6, 4.5, 5.8], "r²SCAN+rVV10": [2.4, 4.4, 5.7], "optB88-vdW": [2.8, 4.7, 6.0], "RPBE": [9.8, 10.4, 10.9], "range": [7.4, 6.0, 5.2], "range_without_RPBE": [0.4, 0.3, 0.3]}}, "from_the_gas": {"about": "Of an ideal gas that is trapped at every collision, and then either leaves or takes this step, on 15 sites a nm².", "collisions_per_site_and_s_at_10_Pa": [4400.0, 4000.0, 3700.0], "log10_chance_per_collision": {"rev-vdW-DF2": [-1.7, -2.6, -3.2], "r²SCAN+rVV10": [-5.2, -5.5, -5.6], "optB88-vdW": [0.0, -0.2, -0.8], "RPBE": [-25.3, -22.1, -19.8], "range": [25.3, 21.9, 19.0], "range_without_RPBE": [5.2, 5.3, 4.8]}}}, "in_rev-vdW-DF2": {"apart": {"Co(iPr-amd)2*": "Co to 1 Si"}, "along_the_path": {"before": {"eV_against_the_top_on_the_structures_mesh": -1.07, "parting_C2–H5_Å": 1.1, "bonded": "no bond to the slab"}, "top": {"eV_against_the_top_on_the_structures_mesh": 0.0, "parting_C2–H5_Å": 1.86, "bonded": "H to 1 Si"}, "after": {"eV_against_the_top_on_the_structures_mesh": -0.03, "parting_C2–H5_Å": 2.44, "bonded": "H to 1 Si"}}, "at_the_top": {"bonds_to_the_slab_Å": {"H5–Si(l)": [1.59]}, "own_bonds_Å": {"Co1–C6": 2.37, "C2–C6": 1.39, "Co1–N7": 1.85, "C6–N7": 1.38, "N7–C8": 1.46, "C8–C10": 1.54, "C8–C14": 1.53, "Co1–N18": 1.86, "C6–N18": 1.37, "N18–C19": 1.46, "C19–C21": 1.54, "C19–C25": 1.52, "Co1–C33": 2.36, "C29–C33": 1.5, "Co1–N34": 1.92, "C33–N34": 1.34, "N34–C35": 1.46, "C35–C37": 1.53, "C35–C41": 1.52, "Co1–N45": 1.92, "C33–N45": 1.34, "N45–C46": 1.46, "C46–C48": 1.53, "C46–C52": 1.54}, "bader_charge_e": -0.34, "bader_charges_e": {"Co1": 1.05, "C2": -0.1, "C6": 0.82, "N7": -1.04, "C8": 0.39, "C10": 0.02, "C14": 0.01, "N18": -1.06, "C19": 0.37, "C21": 0.02, "C25": 0.02, "C29": 0.0, "C33": 1.0, "N34": -1.12, "C35": 0.38, "C37": 0.03, "C41": 0.02, "N45": -1.12, "C46": 0.39, "C48": 0.01, "C52": 0.02}, "work_function_eV": {"the_layer_alone": 5.13, "with_it": 4.17}, "moment_of_the_cell_μB": 1.93, "wavenumbers_cm-1": "176i 26 28 33 42 51 55 58 64 72 76 88 91 94 99 116 125 133 154 160 171 179 199 210 218 220 227 237 239 245 254 257 269 290 297 302 307 372 378 391 395 412 417 433 436 461 479 514 528 535 541 551 612 646 666 675 750 781 785 810 824 852 862 894 895 896 898 902 906 913 917 919 930 933 980 985 1001 1054 1064 1098 1101 1102 1106 1117 1123 1140 1142 1154 1157 1182 1200 1239 1281 1284 1300 1306 1309 1313 1324 1332 1336 1338 1338 1342 1345 1347 1358 1360 1362 1363 1394 1399 1416 1418 1419 1425 1426 1429 1431 1432 1433 1439 1440 1442 1445 1449 1449 1451 1453 1458 1489 1515 2837 2886 2928 2931 2935 2935 2938 2938 2939 2944 2946 2963 2964 2992 2993 2996 2998 3000 3003 3005 3006 3007 3010 3010 3010 3018 3022 3022 3027 3027 3081 3085 3175"}}, "notes": ["Each method takes the free molecule at its own lowest spin, with 1 unpaired electron in rev-vdW-DF2, but 3 in r²SCAN+rVV10 and 3 in RPBE. On the surface they all began from rev-vdW-DF2's spin, so one that favours another may bind it too weakly, by up to several tenths of an eV.", "Co(iPr-amd)2* is bound differently on the clean face (Co to 1 Co and 1 Si; N to 1 Si (×2)), so the two faces' values are of unlike states.", "The two faces' tops are bound in unlike ways, so their difference includes a change of path.", "In RPBE the reactant lies above the free molecule at this structure, so barriers and rates from that state mean little there."], "run_times": ["a search for a fragment's layers with the learned potential PET-MAD (179 atoms): 16,302 s on 16 vCPUs (Intel Xeon).", "anneals by molecular dynamics, and relaxations with a learned potential, and not DFT (168 atoms): 153 s on one shared H100.", "relaxations with a learned potential, and not DFT (168 atoms): 1 s on one shared H100.", "rev-vdW-DF2 relaxation of a slab in our DFT code, 2 runs (168 atoms): 102 to 139 s each on 16 vCPUs (AMD EPYC).", "rev-vdW-DF2 single point on a slab in our DFT code, with a search for lower electronic states, 3 runs (168 atoms): 45 to 819 s each on 16 vCPUs (AMD EPYC, Intel Xeon).", "a search for a fragment's poses with the learned potential PET-MAD (223 atoms): 3,983 s on 16 vCPUs (Intel Xeon).", "a search for a step's saddles with the learned potential PET-MAD (223 atoms): 3,508 s on 16 vCPUs (Intel Xeon).", "rev-vdW-DF2 search for a saddle and its ends in our DFT code, with the learned potential PET-MAD choosing the steps (223 atoms): 18,473 s on 16 vCPUs (AMD EPYC).", "r²SCAN+rVV10 single point on a slab in our DFT code, with a search for lower electronic states (168 atoms): 731 s on 16 vCPUs (Intel Xeon).", "optB88-vdW single point on a slab in our DFT code, with a search for lower electronic states (168 atoms): 122 s on 16 vCPUs (AMD EPYC).", "RPBE single point on a slab in our DFT code, with a search for lower electronic states (168 atoms): 120 s on 16 vCPUs (AMD EPYC).", "rev-vdW-DF2 single point on a slab in our DFT code, with a search for lower electronic states (223 atoms): 548 s on 32 vCPUs (AMD EPYC).", "r²SCAN+rVV10 single point on a slab in our DFT code, with a search for lower electronic states (223 atoms): 766 s on 32 vCPUs (AMD EPYC).", "optB88-vdW single point on a slab in our DFT code, with a search for lower electronic states (223 atoms): 742 s on 32 vCPUs (AMD EPYC).", "RPBE single point on a slab in our DFT code, with a search for lower electronic states (223 atoms): 350 s on 32 vCPUs (AMD EPYC).", "rev-vdW-DF2 force constants of an adsorbate by finite differences in our DFT code, 10 runs (223 atoms): 2,068 to 6,999 s each on 16 vCPUs (AMD EPYC, Intel Xeon)."]}